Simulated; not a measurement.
{"series": "A radical breaks one of a surface atom's bonds (the surface: Ge(110), with one F on each top Ge atom; the site: 1; the bond: to *Ge (a back bond); the atom's end groups: F; the atom's bonds to the solid: 3; the atom that the radical attacks: the reacting one)", "what_changes": "the etchant", "about": "These values are gathered from the members' own records, and the series may have further members that aren't given here. A pair of members is compared in the methods that have both. The methods disagree on it if two put it in opposite orders, each by more than any stated margin, and it's otherwise too close to tell if one is within that margin. Signs are counted likewise. A percentage is null where the mean size is within the margin. Agreement between methods doesn't show that they're right.", "quantities": [{"quantity": "the largest rise on the whole way from the reactants to the products, any desorption included, in eV", "methods_and_checks": ["Plane-wave PAW DFT on slabs in the DFT code, with no zero-point terms. A learned potential proposed the structures, r²SCAN+rVV10 converged them, and any other method is a single point on those. For five abstractions of H from silanes and germane by H or Br atoms in the gas, whose measured activation energies are 0.03 to 0.22 eV, r²SCAN+rVV10 and HSE06-D3(BJ) gave no barrier, and CCSD(T) on r²SCAN+rVV10's paths was 67% too low, so all missed our mark. The highest step of one atom's removal didn't predict the measured activation energies of eight whole etches of Si and SiO₂, and missed our mark. Three of those, all by halogens or their atoms, had a stage for which no path to a stable product was found, and the other five were off by 0.8 eV on average (about 80%). RPBE has no dispersion term, so can put a state that dispersion binds, as it does a large adsorbed molecule, far too high. The methods' agreement is therefore also counted without it. A value “on a cluster” is a hybrid's on the slab, corrected to the named method on a cluster that is cut from it, and so isn't independent of that hybrid's."], "members": [{"member": "F", "note": "No saddle was found. Its own record lists a doubt.", "r²SCAN+rVV10": 0.0}, {"member": "H", "note": "No saddle was found. Its own record lists a doubt.", "r²SCAN+rVV10": 0.0}]}, {"quantity": "the reaction energy, in eV", "methods_and_checks": ["Plane-wave PAW DFT on slabs in the DFT code, with no zero-point terms. A learned potential proposed the structures, r²SCAN+rVV10 converged them, and any other method is a single point on those. For five abstractions of H from silanes and germane by H or Br atoms in the gas, whose measured activation energies are 0.03 to 0.22 eV, r²SCAN+rVV10 and HSE06-D3(BJ) gave no barrier, and CCSD(T) on r²SCAN+rVV10's paths was 67% too low, so all missed our mark. The highest step of one atom's removal didn't predict the measured activation energies of eight whole etches of Si and SiO₂, and missed our mark. Three of those, all by halogens or their atoms, had a stage for which no path to a stable product was found, and the other five were off by 0.8 eV on average (about 80%). RPBE has no dispersion term, so can put a state that dispersion binds, as it does a large adsorbed molecule, far too high. The methods' agreement is therefore also counted without it. A value “on a cluster” is a hybrid's on the slab, corrected to the named method on a cluster that is cut from it, and so isn't independent of that hybrid's."], "members": [{"member": "F", "note": "Its own record lists a doubt.", "r²SCAN+rVV10": -3.03, "HSE06-D3(BJ)": -2.71, "rev-vdW-DF2": -3.26, "RPBE": -2.87, "ωB97M-V on a cluster": -2.86}, {"member": "H", "note": "Its own record lists a doubt.", "r²SCAN+rVV10": -1.37, "HSE06-D3(BJ)": -1.19, "rev-vdW-DF2": -1.52, "RPBE": -1.29, "ωB97M-V on a cluster": -1.32}], "agreement": {"margin": 0.03, "all methods but RPBE and ωB97M-V on a cluster": {"on_each_member's_sign": {"agree": 2, "disagree": 0}, "on_each_pair's_order": {"agree": 1, "disagree": 0}}, "all methods": {"on_each_member's_sign": {"agree": 2, "disagree": 0}, "on_each_pair's_order": {"agree": 1, "disagree": 0}}, "HSE06-D3(BJ) against r²SCAN+rVV10": {"on_each_member's_sign": {"agree": 2, "disagree": 0}, "on_each_pair's_order": {"agree": 1, "disagree": 0}, "mean_difference": 0.25, "mean_absolute_difference_as_percent_of_the_mean_size": 11.4, "mean_absolute_difference_in_changes_between_members_as_percent_of_their_mean_size": 8.4}, "rev-vdW-DF2 against r²SCAN+rVV10": {"on_each_member's_sign": {"agree": 2, "disagree": 0}, "on_each_pair's_order": {"agree": 1, "disagree": 0}, "mean_difference": -0.19, "mean_absolute_difference_as_percent_of_the_mean_size": 8.6, "mean_absolute_difference_in_changes_between_members_as_percent_of_their_mean_size": 4.8}, "RPBE against r²SCAN+rVV10": {"on_each_member's_sign": {"agree": 2, "disagree": 0}, "on_each_pair's_order": {"agree": 1, "disagree": 0}, "mean_difference": 0.12, "mean_absolute_difference_as_percent_of_the_mean_size": 5.5, "mean_absolute_difference_in_changes_between_members_as_percent_of_their_mean_size": 4.8}, "ωB97M-V on a cluster against r²SCAN+rVV10": {"on_each_member's_sign": {"agree": 2, "disagree": 0}, "on_each_pair's_order": {"agree": 1, "disagree": 0}, "mean_difference": 0.11, "mean_absolute_difference_as_percent_of_the_mean_size": 5.0, "mean_absolute_difference_in_changes_between_members_as_percent_of_their_mean_size": 7.2}}}]}